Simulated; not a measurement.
{"formula": "Cs2CrI6", "space_group": "Fm-3m", "property": "relaxed structure and formation energy", "method": {"name": "r²SCAN+U+rVV10 (U = 1 eV on Cr)", "program": "dft", "known_error": "On oxides and halides with a U in our tests, it missed measured formation enthalpies by 0.03 eV per atom and volumes by 2% on average. Its competing phases and elements may have used any of our builds. Put on one zero, their energies agreed within 0.13 meV per atom in nine of ten, but about one magnetic run in fifty ended in another state."}, "notes": ["A learned potential took the relaxation's first steps, and DFT finished it. No distortion of lower symmetry was looked for, except any that an order of spins or orbitals brings, so the crystal may be unstable against one.", "The values with spin–orbit coupling rest on a further run, with no atom moved and the spins started along c. All the others leave it out.", "The hull is built from a list of measured and predicted phases of these elements, in the same method. Most of those were relaxed by a learned potential and then loosely by DFT, which in a few left the potential's cell as it was.", "The energies of the metals with a U, and of O₂, F₂ and Cl₂, each have a shift that is fitted to measured formation enthalpies.", "The states at the Fermi level are averaged over about 0.1 eV.", "The formation energy is relative to bcc Cs, Cr's fitted energy and solid I₂.", "Our list of phases has no other structure of this formula, so none was compared.", "r²SCAN+U+rVV10 can choose the wrong magnetic order, or give one to a crystal that really has none."], "caution": "Some of these results are doubtful; see the notes after them.", "values": {"formation_energy_eV_per_atom": -1.042, "energy_above_hull_meV_per_atom": 43, "band_gap_eV": 0.0, "states_at_fermi_level_per_eV_per_atom": 0.87, "unenhanced_sommerfeld_coefficient_mJ_per_K2_per_mol_of_atoms": 2.05, "density_g_per_cm3": 4.95, "volume_Å3_per_atom": 40.23, "magnetic_order": "antiferromagnetic", "kind_of_order_is_decided_in_this_method": true, "net_moment_μB_per_formula_unit": 0.0, "formation_energy_with_spin_orbit_eV_per_atom": -1.048, "band_gap_with_spin_orbit_eV": 0.0, "states_at_fermi_level_with_spin_orbit_per_eV_per_atom": 0.9, "dimensions_of_bonding": 3, "is_polar": false, "nearest_neighbours_Å": {"Cr–I": 2.74, "Cs–I": 4.0}, "neighbours": {"Cs": "12 I at 4.00 Å [CsI₁₂ cuboctahedron]", "Cr": "6 I at 2.74 Å [CrI₆ octahedron]", "I": "1 Cr at 2.74 Å and 4 Cs at 4.00 Å"}, "lowest_mixture_of_other_formulas": [{"formula": "Cs3Cr2I9", "space_group": "P6_3/mmc", "share_of_atoms": 0.778, "formation_energy_eV_per_atom": -1.122, "structure_is_from": "the Materials Project"}, {"formula": "CsI3", "space_group": "Pnma", "share_of_atoms": 0.222, "formation_energy_eV_per_atom": -0.954, "structure_is_from": "the Materials Project"}], "energy_above_that_mixture_meV_per_atom": 43}, "structure": {"cell": {"a": 11.314}, "sites": [["Cs", "8c", 0.25, 0.25, 0.25], ["Cr", "4a", 0, 0, 0], ["I", "24e", 0.2423, 0, 0]], "relaxed_in": "r²SCAN+U+rVV10 (U = 1 eV on Cr)", "before_relaxation": {"source": "a calculated one from the Alexandria database", "space_group": "Fm-3m", "cell": {"a": 11.668}, "sites": [["Cs", "8c", 0.25, 0.25, 0.25], ["Cr", "4a", 0, 0, 0], ["I", "24e", 0.2348, 0, 0]]}}, "notes_on_the_results": {"notes": ["Occupations of the d shells' natural orbitals, out of 1 for each spin, with U = 1 eV on Cr: Cr, majority 0.99 × 3, 0.51 × 2 and minority 0.25 × 2, 0.06 × 3.", "The electrons with a U may settle in several states, and this is the lowest that a search found in this cell.", "The crystal comes out as a metal with its U, which suits insulators: a U favours moments, and an order of charges or orbitals that would open a gap can be missed."]}, "run_times": {"relaxation_and_ground_state": ["The learned potential PET-OMat, first guess at the structure, which DFT may not use (9 atoms): 5 s on 4 vCPUs (AMD EPYC).", "r²SCAN+U+rVV10 single point, 17 runs (spin-polarised): from 18 s (9 atoms, 4×4×4 k-mesh, light settings) to 40 s (18 atoms, 8 k-points, light settings) on 4 vCPUs (Intel Xeon), summing to 7.2 min.", "r²SCAN+U+rVV10 single point, 5 runs (18 atoms, spin-polarised, light settings): from 5 s (32 k-points) to 16 s (36 k-points) on 16 vCPUs, summing to 52 s.", "r²SCAN+U+rVV10 search for the lowest filling of the orbitals, 2 runs (spin-polarised, light settings): 48 s (9 atoms, 2×2×2 k-mesh) and 55 s (18 atoms, 4 k-points) on 4 vCPUs (Intel Xeon).", "r²SCAN+U+rVV10 relaxation, 3 runs (spin-polarised): from 12 s (9 atoms, 6×6×6 k-mesh, 2 steps) to 22 s (9 atoms, 5×5×5 k-mesh, 5 steps) on 16 vCPUs, summing to 49 s.", "r²SCAN+U+rVV10 single point with band energies (18 atoms, 108 k-points, bands at 39 k-points, spin-polarised): 19 s on 16 vCPUs (AMD EPYC).", "r²SCAN+U+rVV10 single point with density of states (18 atoms, 32 k-points, 256-point k-mesh for the density of states, spin-polarised): 18 s on 16 vCPUs (AMD EPYC).", "r²SCAN+U+rVV10+SOC single point with density of states (18 atoms, 32 k-points, 256-point k-mesh for the density of states): 55 s on 16 vCPUs (AMD EPYC).", "Together these used 87 vCPU-minutes."]}}